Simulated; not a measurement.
{"formula": "Na2S·5H2O", "space_group": "Cmcm", "property": "electronic permittivity and Born charges", "method": {"name": "HSE06 perturbation theory, with the ions held, on the structure from r²SCAN+rVV10", "program": "dft", "known_error": "In our tests of HSE06 on 19 crystals without moments, the electronic permittivity was typically 2% from the measured one, and at worst 35% too low, but no tested crystal was molecular or hydrogen-bonded."}, "notes": ["The indices and the reflectance, at normal incidence, hold well below the gap and above the vibrations, and the polarisability is by Clausius and Mossotti's relation. A single permittivity is a mean over directions, and the single index and the reflectance follow from the mean electronic permittivity. The principal indices are listed lowest first, and the birefringence is their spread.", "Tensors have x along a and y in the plane of a and b, and a Born tensor is that of the atom at its site's listed position, with a row for each direction of the field. An element's sites are numbered in the structure's order.", "The structure's stability wasn't tested in HSE06.", "The remaining notes are on the crystal's structure and ground state.", "The gap in r²SCAN+rVV10 is typically 20 to 30% too narrow, by our tests."], "structure": {"cell": {"a": 6.375, "b": 12.357, "c": 8.562}, "sites": [["Na", "4a", 0, 0, 0], ["Na", "4c", 0, 0.4546, 0.25], ["O", "4c", 0, 0.0919, 0.25], ["O", "16h", 0.2404, 0.3774, 0.074], ["H", "8g", 0.1237, 0.1386, 0.25], ["H", "16h", 0.1725, 0.3512, 0.5218], ["H", "16h", 0.1863, 0.1848, 0.6206], ["S", "4c", 0, 0.6867, 0.25]], "relaxed_in": "r²SCAN+rVV10", "starting_structure": "a measured one from the Crystallography Open Database"}, "values": {"electronic_permittivity": 2.53, "refractive_index": 1.59, "principal_refractive_indices": [1.522, 1.616, 1.628], "birefringence": 0.105, "reflectance_below_the_gap": 0.052, "electronic_polarisability_Å3_per_formula_unit": 13.6, "electronic_permittivity_tensor": [[2.61, 0, 0], [0, 2.32, 0], [0, 0, 2.65]], "born_charges_e": [{"site": "Na1", "mean": 1.09, "tensor": [[1.03, 0, 0], [0, 1.25, 0.04], [0, 0.06, 0.99]]}, {"site": "Na2", "mean": 1.09, "tensor": [[0.99, 0, 0], [0, 1.28, 0], [0, 0, 1.02]]}, {"site": "O1", "mean": -1.06, "tensor": [[-1.69, 0, 0], [0, -0.63, 0], [0, 0, -0.85]]}, {"site": "O2", "mean": -1.18, "tensor": [[-1.15, 0.22, -0.48], [0.16, -0.94, 0.14], [-0.47, 0.2, -1.45]]}, {"site": "H1", "mean": 0.52, "tensor": [[1.03, 0.29, 0], [0.22, 0.2, 0], [0, 0, 0.33]]}, {"site": "H2", "mean": 0.58, "tensor": [[0.53, 0.13, -0.45], [0.11, 0.17, -0.13], [-0.43, -0.17, 1.02]]}, {"site": "H3", "mean": 0.56, "tensor": [[0.55, -0.44, -0.29], [-0.33, 0.57, 0.36], [-0.3, 0.48, 0.54]]}, {"site": "S", "mean": -1.96, "tensor": [[-2.13, 0, 0], [0, -1.52, 0], [0, 0, -2.25]]}]}, "ground_state": {"method": "r²SCAN+rVV10", "program": "dft", "energy_above_hull_meV_per_atom": 0, "magnetic_order": "none"}, "notes_on_the_results": {"notes": ["Light that passes straight through the layers has indices of 1.616 and 1.628, which differ by 0.011."]}, "run_times": {"this_property": ["HSE06 single point (36 atoms, 12 k-points): 13 s on 16 vCPUs (AMD EPYC).", "HSE06 DFPT permittivity and Born charges with their ground state (36 atoms, 12 k-points, further k-points of its own for the field's response): 67 s on 16 vCPUs (AMD EPYC).", "Together these used 21 vCPU-minutes."]}}